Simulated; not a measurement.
{"molecule": "Mo(allyl)(CO)", "what": "The cross section and rate for the ionisation of (allyl)(carbonyl)molybdenum by electrons, with its polarisability, in the gas", "formula": "C4H5MoO", "ligands": {"allyl": "allyl", "CO": "carbonyl"}, "about": "Each species is calculated as one molecule in vacuum, in its lowest form found. Molecules are chosen to fill series, and some have never been made.", "series": ["The ions of M(allyl)(CO), in the gas", "The ions of Mo(CO)X, in the gas", "The ions of Mo(allyl)(CO)ₙ, in the gas"], "method": {"structure": "The lowest form found of the neutral, a doublet, from starts that the learned potential OrbMol-v2 proposed. It was relaxed in ωB97X-D3(BJ), in PySCF.", "cross_section": "The binary-encounter-Bethe (BEB) model of Kim and Rudd (Phys. Rev. A 50, 3954), a formula with no fitted constant, on the binding and kinetic energies of Hartree–Fock orbitals from PySCF 2.15.1. Those are in def2-TZVP. The level with the largest share (88%) of the orbital that ωB97X-D3(BJ)'s ion lacks is moved to ωB97M-V's vertical ionisation energy, as is any that lies above that, and the others keep Hartree–Fock's energies, which are often too deep. The rates depend strongly on those levels, so they're rougher than the peak. It's the total over all the ions that a collision gives, but leaves out excitation followed by autoionisation. Orbitals of like energies are listed together. Atoms beyond Ne have that basis uncontracted, and SBKJC core potentials, after Huo and Kim (Chem. Phys. Lett. 319, 576). Ionisation from those cores is left out.", "on_G₀W₀'s_levels": "The same sum, on ωB97X-D3(BJ)'s orbitals in that basis, with their binding energies from PySCF's G₀W₀ (density-fitted, by analytic continuation), and with no level moved. Each estimates a band of the photoelectron spectrum, without spin–orbit coupling, though beyond about 20 eV a real band often breaks up into satellites. Levels that DFT puts deeper than 40 eV only keep DFT's energies, and are marked so. A level's make-up is Löwdin's, in the free atoms' orbitals. Each spin has levels of its own, which only roughly stand for the ion's multiplets.", "dipole_and_polarisability": "ωB97M-V without its VV10 term, in PySCF, with all electrons in x2c-TZVPPall and diffuse functions. The polarisability is the electronic part alone, from the dipole in small static fields."}, "checks_against_measurements": ["On 1 measured peak cross section of a transition metal's compound, BEB on Hartree–Fock's levels is off by 0.30 Å² (2.0%), but that is too few to judge. BEB on G₀W₀'s levels is off by 9.7%.", "The rates, and the cross sections away from the peak, aren't checked.", "On 23 measured first photoelectron bands of transition metals' compounds (mostly closed shells), G₀W₀ is off by a mean of 0.25 eV (2.6%) and at most 0.7 eV, which passes the limit of 5% that was set beforehand. Their deeper levels aren't checked.", "On 16 measured polarisabilities (of hydrides, halides, three metallocenes and OsO4), ωB97M-V is off by a mean of 0.31 Å³ (3.6%), which passes the limit of 6% that was set beforehand, as do its trends. It had no case like this one, so this counts as unchecked."], "doubts": ["Some of these results are doubtful; see the notes after them."], "vertical_ionisation_energy_eV": {"ωB97M-V": 6.69, "PBE0-D3(BJ)": 6.73, "r²SCAN-D4": 6.75, "B2GP-PLYP-D3(BJ)": 6.83, "CCSD(T)": 6.85}, "Hartree–Fock_orbitals_[binding_eV,kinetic_eV,electrons]": [[7.0, 41.7, 1, "moved to the ionisation energy"], [7.7, 42.7, 1], [8.9, 46.5, 1], [9.1, 51.7, 1], [9.4, 51.2, 1], [9.6, 34.6, 2], [11.5, 32.1, 2], [14.0, 33.1, 2], [14.4, 47.7, 1], [14.7, 32.3, 1], [14.8, 28.6, 1], [14.8, 46.2, 1], [15.3, 50.3, 2], [15.8, 32.1, 2], [15.8, 51.7, 1], [16.3, 50.2, 1], [17.7, 28.8, 2], [19.4, 65.6, 1], [20.2, 62.2, 1], [20.8, 33.8, 2], [24.7, 37.6, 2], [29.1, 39.9, 2], [38.2, 76.0, 2], [47.7, 49.7, 2], [48.6, 48.9, 1], [50.9, 49.1, 3], [79.4, 32.7, 1], [81.6, 32.3, 1], [305.9, 436.0, 8], [559.4, 794.4, 2]], "BEB_cross_section_Å²": {"8 eV": 0.221, "10 eV": 0.925, "12 eV": 2.06, "15 eV": 3.81, "20 eV": 7.14, "30 eV": 11.9, "50 eV": 15.6, "70 eV": 16.4, "100 eV": 16.0, "200 eV": 12.8, "500 eV": 7.55, "1000 eV": 4.59}, "its_peak": {"eV": 74, "Å²": 16.4}, "BEB_rate_coefficient_for_Maxwellian_electrons_m³_per_s": {"kT = 2 eV": {"value": 1.2e-15, "with_the_methods'_highest_and_lowest_ionisation_energies": [1.1e-15, 1.2e-15]}, "kT = 3 eV": {"value": 6.2e-15, "with_the_methods'_highest_and_lowest_ionisation_energies": [6e-15, 6.2e-15]}, "kT = 5 eV": {"value": 3e-14, "with_the_methods'_highest_and_lowest_ionisation_energies": [3e-14, 3e-14]}, "kT = 10 eV": {"value": 1.3e-13, "with_the_methods'_highest_and_lowest_ionisation_energies": [1.3e-13, 1.3e-13]}}, "on_G₀W₀'s_levels": {"G₀W₀_levels_[binding_eV,kinetic_eV,electrons,make-up]": [[6.6, 48.9, 1, "69% Mo 4d"], [7.1, 48.4, 2, "80% Mo 4d"], [7.3, 45.5, 1, "66% Mo 4d"], [7.6, 46.7, 1, "68% Mo 4d"], [9.1, 36.3, 2, "64% C 2p, 32% Mo 4d"], [10.7, 33.7, 2, "76% C 2p"], [12.9, 33.7, 2, "66% C 2p, 30% H 1s"], [13.5, 32.5, 2, "58% C 2p, 25% H 1s"], [13.6, 49.7, 2, "26% C 2p, 24% O 2p"], [13.6, 49.9, 4, "58% O 2p, 35% C 2p"], [14.4, 32.1, 2, "64% C 2p, 22% H 1s"], [16.1, 29.6, 2, "60% C 2p, 26% H 1s"], [17.0, 64.7, 2, "42% O 2p, 24% C 2s"], [18.5, 33.1, 2, "36% C 2p, 31% H 1s"], [21.3, 38.5, 2, "48% C 2s, 24% H 1s"], [24.7, 40.6, 2, "64% C 2s"], [32.1, 77.1, 2, "58% O 2s"], [43.5, 49.5, 3, "97% Mo 4p", "DFT's"], [44.3, 49.4, 3, "97% Mo 4p", "DFT's"], [70.9, 32.9, 2, "95% Mo 4s", "DFT's"], [279.8, 435.5, 8, "99% C 1s", "DFT's"], [523.0, 793.7, 2, "100% O 1s", "DFT's"]], "BEB_cross_section_Å²": {"8 eV": 0.5, "10 eV": 1.77, "12 eV": 3.21, "15 eV": 5.58, "20 eV": 9.67, "30 eV": 15.0, "50 eV": 18.9, "70 eV": 19.6, "100 eV": 18.9, "200 eV": 14.9, "500 eV": 8.7, "1000 eV": 5.26}, "its_peak": {"eV": 69, "Å²": 19.6}, "BEB_rate_coefficient_for_Maxwellian_electrons_m³_per_s": {"kT = 2 eV": 1.9e-15, "kT = 3 eV": 9.6e-15, "kT = 5 eV": 4.2e-14, "kT = 10 eV": 1.7e-13}, "agreement": "Its first level, at 6.64 eV, is 1% below ωB97M-V's vertical ionisation energy. Its peak is 19% above that on Hartree–Fock's levels, and its rate at kT = 3 eV is 54% above theirs."}, "in_ωB97M-V": {"dipole_moment_D": 4.74, "mean_polarisability_Å³": 13.9}, "atoms_in_ωB97X-D3(BJ)_Å": "Mo 0.000 0.000 0.000; C 1.658 -0.711 1.207; C 2.105 0.336 0.347; C 1.896 0.125 -1.049; H 1.685 -0.544 2.279; H 1.859 -1.743 0.907; H 2.439 1.290 0.736; H 2.108 -0.867 -1.455; H 2.108 0.942 -1.731; C -0.046 1.750 0.650; O 0.033 2.838 1.066", "notes_on_the_results": {"doubts": ["The quartet of Mo(allyl)(CO) lies too close to its doublet to be sure of its spin.", "In the reference determinant of B2GP-PLYP-D3(BJ), Mo(allyl)(CO) is a mixture of spins (⟨S²⟩ is 0.90, against 0.75 for a pure doublet), which makes B2GP-PLYP-D3(BJ) less sure."]}, "run_times": ["ωB97X-D3(BJ) relaxations of a neutral species, with its vibrations, and its single points in four functionals and with spin–orbit coupling, and its ions at that structure, its Hartree–Fock orbitals and its dipole in small fields, in PySCF (11 atoms): 1,319 s on 8 vCPUs (AMD EPYC).", "ωB97X-D3(BJ) single points of a neutral and its cation, with the neutral's Hartree–Fock orbitals and G0W0 levels, in PySCF (11 atoms): 82 s on 4 vCPUs (Intel Xeon)."]}